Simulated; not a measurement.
{"reaction": "Ge(CH2Ph)Cl3 → GeCl3 + CH2Ph", "what": "Loss of CH2Ph from (benzyl)trichlorogermane as a radical, in the gas", "ligands": {"CH2Ph": "benzyl"}, "about": "Each species is calculated as one uncharged molecule in vacuum, in its lowest form found, whatever its form in a real solid, liquid or vapour. Molecules are chosen to fill series, and some have never been made.", "series": ["Loss of CH2Ph from M(CH2Ph)Cl3 as a radical, in the gas", "Loss of X from GeCl3X as a radical, in the gas"], "method": {"program": "Our DFT code, in Gaussian basis sets, with all electrons and scalar relativity (X2C).", "structures": "Shapes, conformers and spins were searched with the learned potential OrbMol-v2. The lowest few of each spin were then relaxed in PBE0-D3(BJ), which also gave the harmonic vibrations. That used x2c-TZVPPall on C and H, and the energies' basis on other atoms.", "energies": "Single points on those structures, each with a search for lower electronic states, in x2c-TZVPPall (quadruple zeta from K on) with added diffuse functions, and with no counterpoise correction. Open shells are unrestricted, and so is a singlet where that lowers it. Each species has the spin that is lowest in ωB97M-V, which is the main method. ωB97M(2) is a double hybrid.", "CCSD(T)": "On restricted Hartree–Fock orbitals, in x2c-TZVPPall, plus MP2's change on going to x2c-QZVPPall with added diffuse functions. Hf to Hg instead have cc-pwCVTZ-PP and cc-pwCVQZ-PP, with core potentials. The valence is correlated, with any shells just under it, and the rest is frozen. It isn't extrapolated to a complete basis.", "ωB97M-V in PySCF": "A repeat in a second code, PySCF, on the same structures, in def2-TZVPPD, which has core potentials beyond Kr and otherwise no relativity.", "thermal_terms": "An ideal gas at 1 bar, of rigid rotors with PBE0-D3(BJ)'s unscaled harmonic vibrations. The entropy of modes under about 100 cm⁻¹ is damped by Grimme's formula. Only one conformer counts, so entropies and free energies of floppy molecules are rough. All the methods share these terms, and the spin–orbit shift.", "charges_and_bond_orders": "Intrinsic charges and spin populations come from our DFT code's own form of intrinsic atomic orbitals, and bond orders are Wiberg–Mayer indices in similar orbitals.", "spin_orbit_coupling": "Only degenerate radicals' first-order lowering is counted, from their PBE0 orbitals, or for a free atom from our DFT code's built-in PBE atom."}, "check_against_measurements": "On 36 measured main-group bond enthalpies (nearly all to H, halogens or alkyls, and none of them to Ga or In), ωB97M-V is off by a mean of 10 kJ/mol (3.1%), and passes the marks that were set beforehand. Its changes between like molecules are 18% off, and 40 of the 40 clear ones have the right sign. The other methods' mean errors are PBE0-D3(BJ) 4.7% on 39, r²SCAN-D4 5.4% on 39, ωB97M(2) 3.3%, CCSD(T) 3.3% on 38. Cases that the two ωB97M functionals were probably fitted to don't count for those.", "check_of_the_search": "Of 139 random reactions that were searched again, with 2.5 times the effort and other random starts, 0 of 263 species and 2 of 32 saddles came out over 4 kJ/mol lower. The largest fall in a barrier was 41 kJ/mol (13%). The reaction enthalpies moved by a mean of 0.1 kJ/mol (0.04%). That leaves out 1 whose repeat hadn't ended.", "products_less_reactants": {"enthalpy_at_298_K_kJ_per_mol": {"ωB97M-V": 275.2, "PBE0-D3(BJ)": 264.7, "r²SCAN-D4": 244.4, "ωB97M(2)": 289.5, "CCSD(T)": 288.2, "ωB97M-V in PySCF": 283.3}, "agreement": "The 6 values agree on its sign. They span 45 kJ/mol, or 16% of ωB97M-V's.", "its_parts_kJ_per_mol": {"ωB97M-V electronic energy": 287.3, "spin–orbit shift": 0.0, "PBE0-D3(BJ) zero-point energy": -12.5, "heating to 298 K": 0.4}, "PBE0-D3(BJ)_entropy_at_298_K_J_per_mol_K": 186, "ωB97M-V_Gibbs_energy_at_1_bar_kJ_per_mol": {"298 K": 220, "500 K": 179, "700 K": 138}, "D3(BJ)_dispersion's_part_of_PBE0's_value_kJ_per_mol": 18.4}, "the_broken_bond_in_PBE0-D3(BJ)": {"ligand": "CH2Ph", "distances_Å": {"Ge–C": 1.944}, "bond_order": 0.84, "relaxed_force_constant_N_per_m": 242, "ligand's_intrinsic_charge_e": -0.14, "ligand's_Bader_charge_e": -0.22, "electronic_energy_to_part_the_unrelaxed_fragments_kJ_per_mol": 322, "their_relaxation_afterwards_kJ_per_mol": {"the rest": -1, "the ligand": -45}}, "ceilings_on_the_rate": {"method": "A rough ceiling, as no path was searched: the equilibrium constant, times the rate at which the two products would rejoin if every collision of hard spheres 5 Å across did so, and at most kT/h. A barrier to rejoining, a change of spin or the need to line up makes the real rate lower, perhaps by powers of ten. It's the forward rate alone, in the high-pressure limit, so a small molecule at a reactor's pressure can be far slower, and a surface far faster. The rates aren't checked against measurements, and an error of 10 kJ/mol changes one 8-fold at 300 °C. The methods share their entropies, whose error can be tenfold too, and isn't in the spread.", "200 °C": {"log10_of_the_rate_per_s": {"ωB97M-V": -10.7, "PBE0-D3(BJ)": -9.5, "r²SCAN-D4": -7.3, "ωB97M(2)": -12.3, "CCSD(T)": -12.1}, "spread_across_methods_in_powers_of_ten": 5.0, "in_ωB97M-V": {"set_by": "the products' parting", "ΔH_kJ_per_mol": 274, "log10_of_the_prefactor_of_exp(−ΔH/RT)_per_s": 19.6}}, "300 °C": {"log10_of_the_rate_per_s": {"ωB97M-V": -5.3, "PBE0-D3(BJ)": -4.4, "r²SCAN-D4": -2.5, "ωB97M(2)": -6.6, "CCSD(T)": -6.5}, "spread_across_methods_in_powers_of_ten": 4.1, "in_ωB97M-V": {"set_by": "the products' parting", "ΔH_kJ_per_mol": 273, "log10_of_the_prefactor_of_exp(−ΔH/RT)_per_s": 19.6}}, "400 °C": {"log10_of_the_rate_per_s": {"ωB97M-V": -1.5, "PBE0-D3(BJ)": -0.7, "r²SCAN-D4": 0.9, "ωB97M(2)": -2.6, "CCSD(T)": -2.5}, "spread_across_methods_in_powers_of_ten": 3.5, "in_ωB97M-V": {"set_by": "the products' parting", "ΔH_kJ_per_mol": 272, "log10_of_the_prefactor_of_exp(−ΔH/RT)_per_s": 19.6}}}, "species": [{"species": "Ge(CH2Ph)Cl3", "name": "(benzyl)trichlorogermane", "formula": "C7H7Cl3Ge", "spin": "singlet", "starts_relaxed": {"by the learned potential": 24, "by DFT, until clearly higher": 1}, "in_PBE0-D3(BJ)": {"bonds_to_the_centre": [{"ligand": "CH2Ph", "count": 1, "distances_Å": {"Ge–C": 1.944}, "bond_order": 0.84, "relaxed_force_constant_N_per_m": 242, "ligand's_intrinsic_charge_e": -0.14}, {"ligand": "Cl", "count": 3, "distances_Å": {"Ge–Cl": 2.138}, "bond_order": 0.87, "relaxed_force_constant_N_per_m": 249, "ligand's_intrinsic_charge_e": -0.3}], "angles_degrees": {"C–Ge–Cl": [111, 112], "Cl–Ge–Cl": [107, 108]}, "centre's_charge_e": {"intrinsic": 1.03, "Bader": 1.84}, "dipole_moment_D": 2.91, "highest_filled_level_eV": -7.33, "orbital_gap_eV": 5.77, "zero_point_energy_kJ_per_mol": 324.4, "entropy_at_298_K_J_per_mol_K": 464, "strongest_harmonic_infrared_bands_[cm⁻¹,km/mol]": [[395, 34], [432, 162], [479, 25], [718, 42], [785, 30]], "atoms_Å": "Ge 0.000 0.000 0.000; C 1.259 -0.137 -3.395; C 2.337 0.233 -4.182; C 3.616 -0.190 -3.854; C 3.811 -0.985 -2.735; C 2.733 -1.355 -1.948; C 1.445 -0.938 -2.271; C 0.288 -1.311 -1.407; H 0.262 0.201 -3.651; H 2.176 0.854 -5.054; H 4.459 0.100 -4.469; H 4.807 -1.319 -2.472; H 2.891 -1.971 -1.070; H -0.652 -1.356 -1.959; H 0.436 -2.261 -0.892; Cl -1.670 -0.543 1.219; Cl -0.394 1.937 -0.802; Cl 1.700 0.161 1.278"}}, {"species": "GeCl3", "name": "germanium trichloride", "formula": "Cl3Ge", "spin": "doublet", "⟨S²⟩_in_ωB97M-V": 0.754, "starts_relaxed": {"by the learned potential": 16, "by DFT, until clearly higher": 3}, "in_PBE0-D3(BJ)": {"bonds_to_the_centre": [{"ligand": "Cl", "count": 3, "distances_Å": {"Ge–Cl": 2.149}, "bond_order": 0.96, "relaxed_force_constant_N_per_m": 230, "ligand's_intrinsic_charge_e": -0.26}], "angles_degrees": {"Cl–Ge–Cl": [109]}, "centre's_charge_e": {"intrinsic": 0.78, "Bader": 1.49}, "centre's_intrinsic_spin_population": 0.59, "dipole_moment_D": 1.15, "highest_filled_level_eV": -7.64, "orbital_gap_eV": 2.95, "zero_point_energy_kJ_per_mol": 9.8, "entropy_at_298_K_J_per_mol_K": 336, "strongest_harmonic_infrared_bands_[cm⁻¹,km/mol]": [[128, 3], [162, 4], [379, 9], [418, 183]], "atoms_Å": "Ge 0.000 0.000 0.000; Cl 1.586 -1.138 -0.899; Cl 0.638 2.044 0.179; Cl -0.378 -0.783 1.965"}}, {"species": "CH2Ph", "name": "benzyl radical", "formula": "C7H7", "smiles": "[CH2]c1ccccc1", "spin": "doublet", "⟨S²⟩_in_ωB97M-V": 0.791}], "run_times": ["search over shapes, conformers and spins, with the learned potential OrbMol-v2, 3 runs (4 to 18 atoms): 15 to 97 s each on 4 vCPUs (AMD EPYC).", "PBE0-D3(BJ) relaxations and vibrations, in our DFT code (18 atoms): 267 s on 8 vCPUs (AMD EPYC).", "single points in four functionals, with PBE0's charges and bond orders, in our DFT code (18 atoms): 134 s on 8 vCPUs (AMD EPYC).", "PBE0-D3(BJ) relaxations and vibrations, in our DFT code, 2 runs (4 to 14 atoms): 91 to 241 s each on 4 vCPUs (AMD EPYC).", "single points in four functionals, with PBE0's charges and bond orders, in our DFT code, 2 runs (4 to 14 atoms): 41 to 86 s each on 4 vCPUs (AMD EPYC).", "CCSD(T) in a triple-zeta basis, and MP2 in a quadruple-zeta one, in our DFT code (18 atoms): 25 s on one H200.", "CCSD(T) in a triple-zeta basis, and MP2 in a quadruple-zeta one, in our DFT code (4 atoms): 48 s on 8 vCPUs (AMD EPYC).", "CCSD(T) in a triple-zeta basis, and MP2 in a quadruple-zeta one, in our DFT code (14 atoms): 287 s on 16 vCPUs (AMD EPYC).", "PBE0-D3(BJ) single points of the two unrelaxed fragments, in our DFT code (4 atoms): 9 s on 8 vCPUs (AMD EPYC)."]}